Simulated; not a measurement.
{"formula": "CuScSb2S5", "space_group": "Cmc2_1", "property": "effective masses", "method": {"name": "r²SCAN+rVV10 without spin–orbit coupling or phonons, as the bare bands' conductivity masses, averaged over each edge's carriers at 300 K", "program": "The DFT code and BoltzTraP2 26.3.1", "known_error": "In our tests against HSE06 with spin–orbit coupling, r²SCAN's mean masses were 8% off for the electrons of 12 semiconductors and 13% off for the holes of nine, which were mostly too light."}, "notes": ["The layers lie in the ac plane.", "By the lengths of its bonds it only just counts as layered, so the mass within its layers needn't be that of separate sheets.", "A carrier's mass is the harmonic mean over directions.", "The distance to the next band is the least at one k-point, among the states within 0.1 eV of the edge.", "Spin–orbit coupling on its heavy atoms can change the masses markedly.", "The remaining notes are on the crystal's structure and ground state.", "r²SCAN+rVV10 puts Cu's and Ag's filled d levels too high, so such a compound's gap is typically 0.6 to 1.1 eV too narrow, and can close."], "values": {"electron_mass_mₑ": 0.4, "electron_masses_by_direction_mₑ": {"along a": 0.24, "along b": 0.41, "along c": 1.0}, "electron_mass_within_layers_mₑ": 0.39, "electron_density_of_states_mass_mₑ": 0.45, "effective_density_of_conduction_states_at_300_K_per_cm3": 7.5e+18, "conduction_bottom_at": "Γ", "distance_to_the_next_conduction_band_eV": 0.15, "hole_mass_mₑ": 1.1, "hole_masses_by_direction_mₑ": {"along a": 0.49, "along c": 1.4, "along b": 17}, "hole_mass_within_layers_mₑ": 0.72, "hole_density_of_states_mass_mₑ": 1.6, "effective_density_of_valence_states_at_300_K_per_cm3": 5e+19, "valence_top_at": "Γ", "distance_to_the_next_valence_band_eV": 0.05}, "structure": {"cell": {"a": 3.777, "b": 17.925, "c": 11.718}, "sites": [["Cu", "4a", 0, 0.0737, 0], ["Sc", "4a", 0, 0.2997, 0.4495], ["Sb", "4a", 0, 0.3491, 0.7845], ["Sb", "4a", 0, 0.4123, 0.1866], ["S", "4a", 0, 0.0058, 0.163], ["S", "4a", 0, 0.1524, 0.4346], ["S", "4a", 0, 0.189, 0.0922], ["S", "4a", 0, 0.2115, 0.795], ["S", "4a", 0, 0.4412, 0.395]], "relaxed_in": "r²SCAN+rVV10", "starting_structure": "a calculated one from the Alexandria database"}, "ground_state": {"method": "r²SCAN+rVV10", "program": "dft", "energy_above_hull_meV_per_atom": 16, "magnetic_order": "none"}, "run_times": {"this_property": ["r²SCAN+rVV10 single point with band energies, 6 runs (18 atoms, 81 k-points): from 18 s (bands at 34 k-points) to 59 s (bands at 320 k-points) on 16 vCPUs (AMD EPYC), summing to 3.7 min.", "BoltzTraP2, band interpolation and Boltzmann transport (18 atoms, 7 bands, 361 irreducible k-points): 14 s on 4 vCPUs (AMD EPYC).", "Together these used 60 vCPU-minutes."]}}